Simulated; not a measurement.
{"formula": "Sr2CrO4", "space_group": "I4/mmm", "property": "band gap", "method": {"name": "HSE06, without phonons or spin–orbit coupling", "program": "dft", "known_error": "In our tests on 44 magnetic insulators of 3d metals, HSE06 missed the measured gap, mostly an edge of absorption, by 0.7 eV on average, and was usually too wide."}, "notes": ["Whether the gap is direct is judged in the zone of the magnetic cell, which is twice as large as the crystal's primitive cell and folds its bands.", "The remaining notes are on the crystal's structure and ground state.", "A real form can lie above another if it is made at high pressure or temperature. DFT can also misrank two forms, as r²SCAN puts rutile above anatase, and hcp Co above bcc.", "r²SCAN+U can choose the wrong magnetic order, or give one to a crystal that really has none."], "structure": {"cell": {"a": 3.838, "c": 12.405}, "sites": [["Sr", "4e", 0, 0, 0.3574], ["Cr", "2a", 0, 0, 0], ["O", "4c", 0, 0.5, 0], ["O", "4e", 0, 0, 0.1553]], "relaxed_in": "r²SCAN+U (U = 1 eV on Cr)", "starting_structure": "a calculated one from the Materials Project"}, "values": {"band_gap_eV": 2.21, "gap_type": "indirect", "least_direct_gap_eV": 2.39, "sizes_of_the_largest_moments_within_atomic_spheres_μB": {"Cr": 1.68}}, "measured": ["The measured band gap is about 0.3 eV, at an unstated temperature, by optical conductivity, on a film, taken here to be of the form with space group I4/mmm (quoted by Zhu et al., arXiv:1906.04194, 2019).", "A measured gap includes the effects of vibrations and of spin–orbit coupling, which usually narrow it, and an optical one is lower again by the exciton's binding. Where the gap is indirect, a value that isn't said to be direct or indirect may be the lowest direct gap.", "Measured on Sr2CrO4 (I4/mmm): band gap 0.3 eV (film, in-plane optical conductivity)."], "ground_state": {"method": "r²SCAN+U", "program": "dft", "energy_above_hull_meV_per_atom": 8, "band_gap_eV": 0.61, "magnetic_order": "antiferromagnetic"}, "notes_on_the_results": {"notes": ["The remaining notes are on the crystal's structure and ground state.", "The crystal lies 8 meV per atom above another structure of this formula, a measured one (COD 1539958) in space group Pna2_1."]}, "run_times": {"this_property": ["HSE06 single point with band energies (14 atoms, 36 k-points, bands at 3 k-points, spin-polarised): 74 s on 16 vCPUs (AMD EPYC)."]}}